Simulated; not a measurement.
{"formula": "IrF3", "space_group": "Fd-3m", "property": "effective masses", "method": {"name": "r²SCAN without spin–orbit coupling or phonons, as the bare bands' conductivity masses, averaged over each edge's carriers at 300 K", "program": "The DFT code and BoltzTraP2 26.3.1"}, "notes": ["The distance to the next band is the least at one k-point, among the states within 0.1 eV of the edge.", "Spin–orbit coupling on its heavy atoms can change the masses markedly.", "The remaining notes are on the crystal's structure and ground state.", "In our tests on compounds of Rh, Ir, Pd, Pt or Au with oxygen or a halogen, the gap in r²SCAN was typically 30 to 50% narrower than HSE06's, which may itself be too wide.", "With spin–orbit coupling a gap in r²SCAN is usually too narrow, so it needn't be nearer the real one than the gap without."], "caution": "Some of these results are doubtful; see the notes after them.", "values": {"electron_mass_mₑ": 4.8, "electron_density_of_states_mass_mₑ": 7.9, "effective_density_of_conduction_states_at_300_K_per_cm3": 5.5e+20, "conduction_bottom_at": "Γ", "distance_to_the_next_conduction_band_eV": 0.0, "hole_mass_mₑ": 4.7, "hole_density_of_states_mass_mₑ": 13, "effective_density_of_valence_states_at_300_K_per_cm3": 1.1e+21, "valence_top_at": "L", "distance_to_the_next_valence_band_eV": 0.0}, "structure": {"origin_choice": 2, "cell": {"a": 10.303}, "sites": [["Ir", "16c", 0, 0, 0], ["F", "48f", 0.3316, 0.125, 0.125]], "relaxed_in": "r²SCAN", "starting_structure": "a calculated one from the Open Quantum Materials Database"}, "ground_state": {"method": "r²SCAN", "program": "dft", "energy_above_hull_meV_per_atom": 26, "magnetic_order": "none"}, "notes_on_the_results": {"notes": ["Two bands meet at the conduction bottom, to within 5 meV.", "With spin–orbit coupling the valence top is at Γ, so the holes' masses may differ from these.", "The remaining notes are on the crystal's structure and ground state.", "The crystal lies 26 meV per atom above another structure of this formula, a measured one (COD 2310601) in space group R-3c."], "on_the_method": {"known_error": "We have no test on bands as narrow as its electrons' and holes', whose masses depend strongly on the functional, and whose real carriers often hop as small polarons."}}, "run_times": {"this_property": ["r²SCAN single point with band energies, 2 runs (16 atoms, 4×4×4 k-mesh): 7 s (bands at 1 k-point) and 9 s (bands at 16 k-points) on 4 vCPUs (AMD EPYC).", "r²SCAN single point with band energies, 4 runs (16 atoms, 4×4×4 k-mesh): from 9 s (bands at 88 k-points) to 17 s (bands at 320 k-points) on 16 vCPUs (AMD EPYC), summing to 53 s.", "BoltzTraP2, band interpolation and Boltzmann transport (16 atoms, 9 bands, 204 irreducible k-points): 7 s on 4 vCPUs (AMD EPYC).", "Together these used 16 vCPU-minutes."]}}